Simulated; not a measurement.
{"series": "β-Hydride elimination from X in Mo(NtBu)2X2, in the gas", "what_changes": "the ligand X", "about": "These values are gathered from the members' own records, and the series may have further members that aren't given here. A pair of members is compared in the methods that have both. The methods disagree on it if two put it in opposite orders, each by more than any stated margin, and it's otherwise too close to tell if one is within that margin. Signs are counted likewise. A percentage is null where the mean size is within the margin. Agreement between methods doesn't show that they're right.", "quantities": [{"quantity": "the reaction's enthalpy at 298 K, in kJ/mol", "methods_and_checks": ["Single points, in Gaussian bases, on PBE0-D3(BJ) structures, with shared vibrational and spin–orbit terms. CCSD(T) is in a triple-zeta basis, with MP2's correction to quadruple zeta. A member may never have been made. The check that follows covers only the members that are marked as within it. On 16 measured enthalpies of reductive elimination (of H2, CH4, SiH4 or a halogen, mostly from groups 13 and 14), ωB97M-V is off by a mean of 11 kJ/mol (3.7%), and passes the marks that were set beforehand."], "members": [{"member": "Mo(NtBu)2Et2 (X = Et)", "ωB97M-V": 105.6, "PBE0-D3(BJ)": 122.9, "r²SCAN-D4": 118.4, "ωB97M(2)": 107.0, "CCSD(T)": 103.6}, {"member": "Mo(NtBu)2(NMe2)2 (X = NMe2, dimethylamido)", "ωB97M-V": 141.8, "PBE0-D3(BJ)": 162.0, "r²SCAN-D4": 158.3, "ωB97M(2)": 149.7}, {"member": "Mo(NtBu)2(OiPr)2 (X = OiPr, isopropoxo)", "ωB97M-V": 131.9, "PBE0-D3(BJ)": 144.0, "r²SCAN-D4": 147.2, "ωB97M(2)": 139.6}], "agreement": {"margin": 4.0, "all methods": {"on_each_member's_sign": {"agree": 3, "disagree": 0}, "on_each_pair's_order": {"agree": 3, "disagree": 0}}, "PBE0-D3(BJ) against ωB97M-V": {"on_each_member's_sign": {"agree": 3, "disagree": 0}, "on_each_pair's_order": {"agree": 3, "disagree": 0}, "mean_difference": 16.5, "mean_absolute_difference_as_percent_of_the_mean_size": 13.1, "mean_absolute_difference_in_changes_between_members_as_percent_of_their_mean_size": 22.4}, "r²SCAN-D4 against ωB97M-V": {"on_each_member's_sign": {"agree": 3, "disagree": 0}, "on_each_pair's_order": {"agree": 3, "disagree": 0}, "mean_difference": 14.9, "mean_absolute_difference_as_percent_of_the_mean_size": 11.8, "mean_absolute_difference_in_changes_between_members_as_percent_of_their_mean_size": 10.2}, "ωB97M(2) against ωB97M-V": {"on_each_member's_sign": {"agree": 3, "disagree": 0}, "on_each_pair's_order": {"agree": 3, "disagree": 0}, "mean_difference": 5.67, "mean_absolute_difference_as_percent_of_the_mean_size": 4.5, "mean_absolute_difference_in_changes_between_members_as_percent_of_their_mean_size": 18.0}}}, {"quantity": "the saddle point's enthalpy over the separate reactants at 298 K, in kJ/mol", "methods_and_checks": ["Single points, in Gaussian bases, on PBE0-D3(BJ) structures, with shared vibrational and spin–orbit terms. CCSD(T) is in a triple-zeta basis, with MP2's correction to quadruple zeta. A member may never have been made. The check that follows covers only the members that are marked as within it. A check on 9 measured activation energies (of β-hydride elimination from alkyls of B, Al and Ga, and of the decay of SiH4, Si2H6 and GeH4) missed its marks, as only 5 gave a saddle in PBE0. With ωB97M-V added for such saddles, 9 of the same cases give one, and ωB97M-V is off by a mean of 10 kJ/mol (6.3%), and most on Si2H6, whose saddle lies under its products. Its changes between like molecules are 83% off, and too few are clear for a verdict."], "members": [{"member": "Mo(NtBu)2(NMe2)2 (X = NMe2, dimethylamido)", "ωB97M-V": 182.9, "PBE0-D3(BJ)": 190.8, "r²SCAN-D4": 184.5, "ωB97M(2)": 179.9}, {"member": "Mo(NtBu)2(OiPr)2 (X = OiPr, isopropoxo)", "ωB97M-V": 139.8, "PBE0-D3(BJ)": 149.0, "r²SCAN-D4": 144.7, "ωB97M(2)": 139.0}], "agreement": {"margin": 4.0, "all methods": {"on_each_member's_sign": {"agree": 2, "disagree": 0}, "on_each_pair's_order": {"agree": 1, "disagree": 0}}, "PBE0-D3(BJ) against ωB97M-V": {"on_each_member's_sign": {"agree": 2, "disagree": 0}, "on_each_pair's_order": {"agree": 1, "disagree": 0}, "mean_difference": 8.55, "mean_absolute_difference_as_percent_of_the_mean_size": 5.3, "mean_absolute_difference_in_changes_between_members_as_percent_of_their_mean_size": 3.0}, "r²SCAN-D4 against ωB97M-V": {"on_each_member's_sign": {"agree": 2, "disagree": 0}, "on_each_pair's_order": {"agree": 1, "disagree": 0}, "mean_difference": 3.25, "mean_absolute_difference_as_percent_of_the_mean_size": 2.0, "mean_absolute_difference_in_changes_between_members_as_percent_of_their_mean_size": 7.7}, "ωB97M(2) against ωB97M-V": {"on_each_member's_sign": {"agree": 2, "disagree": 0}, "on_each_pair's_order": {"agree": 1, "disagree": 0}, "mean_difference": -1.9, "mean_absolute_difference_as_percent_of_the_mean_size": 1.2, "mean_absolute_difference_in_changes_between_members_as_percent_of_their_mean_size": 5.1}}}]}